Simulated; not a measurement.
{"series": "Core levels after adsorption of O on bare HfO₂", "what_changes": "its form and face", "about": "These values are gathered from the members' own records, and the series may have further members that aren't given here. A pair of members is compared in the methods that have both. The methods disagree on it if two put it in opposite orders, each by more than any stated margin, and it's otherwise too close to tell if one is within that margin. Signs are counted likewise. A percentage is null where the mean size is within the margin. Agreement between methods doesn't show that they're right.", "quantities": [{"quantity": "O 1s binding energy from the clean face's vacuum level, in eV", "methods_and_checks": ["Plane-wave PAW DFT in VASP 6.6.1, as the difference of total energies with and without a core hole, corrected on a surface for the hole's periodic images. Each functional takes the same structure, which r²SCAN+rVV10 in our DFT code relaxed, mostly from a learned potential's proposal. Each element's binding energies are tied to one measured line, so the functionals' agreement on their size shows little, and it's their changes between members that test them. The runs have a frozen core, and on our test molecules r²SCAN's 2p shifts of Al, Si, P and S were on average 6 to 7% larger than all-electron PySCF's, by up to 0.6 eV, and some metals' were off by as large a share or more. A small shift whose initial- and final-state parts nearly cancel can be off by a larger one. A member with unlike atoms of an element gives the sort that its note names. Unless the quantity names an element, that atom can be of another element from one member to the next, as the one that binds comes first. Outside metals each face has its own zero, its vacuum level, so a change of binding energy between faces includes that of their potentials, and spectra wouldn't show it as it stands. Members can differ in their site and coverage, and their own records have the known errors."], "members": [{"member": "bare monoclinic HfO₂(-111)", "note": "1s of O, bonded to O and 2 Hf of the surface; its own record has a doubt; its sort is unchecked against measurements. Its energy was slow to settle, probably as electrons drifted into a level that the hole pulls down, so every functional's value may include some or all of that transfer.", "r²SCAN": 537.75, "HSE06": 537.96, "PBEsol": 537.83}, {"member": "bare monoclinic HfO₂(001)", "note": "1s of O, bonded to O and 2 Hf of the surface; its own record has a doubt; its sort is unchecked against measurements. Its energy was slow to settle, probably as electrons drifted into a level that the hole pulls down, so every functional's value may include some or all of that transfer.", "r²SCAN": 537.83, "HSE06": 537.92, "PBEsol": 537.91}], "agreement": {"margin": 0.1, "all methods": {"on_each_member's_sign": {"agree": 2, "disagree": 0}, "on_each_pair's_order": {"agree": 0, "disagree": 0, "too_close_to_tell": 1}}, "HSE06 against r²SCAN": {"on_each_member's_sign": {"agree": 2, "disagree": 0}, "on_each_pair's_order": {"agree": 0, "disagree": 0, "too_close_to_tell": 1}, "mean_difference": 0.15, "mean_absolute_difference_as_percent_of_the_mean_size": 0.0, "mean_absolute_difference_in_changes_between_members_as_percent_of_their_mean_size": null}, "PBEsol against r²SCAN": {"on_each_member's_sign": {"agree": 2, "disagree": 0}, "on_each_pair's_order": {"agree": 0, "disagree": 0, "too_close_to_tell": 1}, "mean_difference": 0.08, "mean_absolute_difference_as_percent_of_the_mean_size": 0.0, "mean_absolute_difference_in_changes_between_members_as_percent_of_their_mean_size": null}}}, {"quantity": "shift from the substrate's own line, of a surface atom that the species has changed, in eV", "methods_and_checks": ["Plane-wave PAW DFT in VASP 6.6.1, as the difference of total energies with and without a core hole, corrected on a surface for the hole's periodic images. Each functional takes the same structure, which r²SCAN+rVV10 in our DFT code relaxed, mostly from a learned potential's proposal. Each element's binding energies are tied to one measured line, so the functionals' agreement on their size shows little, and it's their changes between members that test them. The runs have a frozen core, and on our test molecules r²SCAN's 2p shifts of Al, Si, P and S were on average 6 to 7% larger than all-electron PySCF's, by up to 0.6 eV, and some metals' were off by as large a share or more. A small shift whose initial- and final-state parts nearly cancel can be off by a larger one. A member with unlike atoms of an element gives the sort that its note names. Unless the quantity names an element, that atom can be of another element from one member to the next, as the one that binds comes first. Outside metals each face has its own zero, its vacuum level, so a change of binding energy between faces includes that of their potentials, and spectra wouldn't show it as it stands. Members can differ in their site and coverage, and their own records have the known errors."], "members": [{"member": "bare monoclinic HfO₂(-111)", "note": "4f7/2 of surface Hf bonded to 6 O, and to O of the species; the mean of 1 at -0.09 and 1 at 0.29 in r²SCAN; its sort is unchecked against measurements", "r²SCAN": 0.1, "HSE06": 0.13, "PBEsol": 0.1}, {"member": "bare monoclinic HfO₂(001)", "note": "4f7/2 of surface Hf bonded to 6 O, and to O of the species; its sort is unchecked against measurements", "r²SCAN": -0.02, "HSE06": -0.02, "PBEsol": -0.02}], "agreement": {"margin": 0.1, "all methods": {"on_each_member's_sign": {"agree": 0, "disagree": 0, "too_close_to_tell": 2}, "on_each_pair's_order": {"agree": 1, "disagree": 0}}, "HSE06 against r²SCAN": {"on_each_member's_sign": {"agree": 0, "disagree": 0, "too_close_to_tell": 2}, "on_each_pair's_order": {"agree": 1, "disagree": 0}, "mean_difference": 0.015, "mean_absolute_difference_as_percent_of_the_mean_size": null, "mean_absolute_difference_in_changes_between_members_as_percent_of_their_mean_size": 25.0}, "PBEsol against r²SCAN": {"on_each_member's_sign": {"agree": 0, "disagree": 0, "too_close_to_tell": 2}, "on_each_pair's_order": {"agree": 1, "disagree": 0}, "mean_difference": 0.0, "mean_absolute_difference_as_percent_of_the_mean_size": null, "mean_absolute_difference_in_changes_between_members_as_percent_of_their_mean_size": 0.0}}}]}